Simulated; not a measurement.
{"film": "amorphous Ga–Zn oxide (Ga:Zn = 1:2)", "defect": "an oxygen vacancy", "method": "Plane-wave PAW DFT in VASP 6.6.1, with the potentials In_d, Ga_d_GW, Zn, O and H, at 450 eV, in a periodic amorphous cell of about 72 metal atoms, made self-consistent at the one k-point (¼, ¼, ¼). Each run begins with a rough one in PBEsol, which in a charged cell gives a BRMIX warning, as it starts from neutral atoms. Every run is a single point at a structure that r²SCAN relaxed in our DFT code, in a cell that a learned potential had quenched. A defect's structure is a minimum from a search about one site. It needn't be the lowest there, nor its charge the stable one. The cell has one defect for about 100 O, and a uniform background cancels any charge. Its O are matched to the perfect film's by the least movement, which also names any vacant site, and a distance from the defect is from the nearest of that site and its H. r²SCAN and LAK are meta-GGAs, and HSE06 is a screened hybrid. A quadrupole coupling, as NMR sees it, is C_Q = eQV_zz/h, where V_zz is the largest principal value in size of the electric field gradient at the nucleus, with the atoms at rest and no spin. η is that tensor's asymmetry, from 0 to 1, and near 1 the sign of C_Q means little. Q is 2.85783 for ²H, −25.58 for ¹⁷O, 772 for ¹¹⁵In, 107 for ⁷¹Ga and 122 for ⁶⁷Zn, in mb (Pyykkö, Mol. Phys. 116, 1328, 2018), the last good to 8%. The cores are frozen, so their polarisation is left out. The atoms described are any H, any hydroxyl's O, the nearest metal to any H on metal and, where electrons are trapped, the nearby metal or pair of metals whose spheres gain most s electrons in r²SCAN. Beside an H, those must also match the metals that hold the electrons in our DFT code. If that leaves no O or no metal, the most changed one is added, which is that within 4 Å whose 1s level the defect moves most, up or down. In, Ga and Zn count as bonded to O within 2.65, 2.35 and 2.5 Å, and to H within 2.45, 2.2 and 2.25, and H to O within 1.3.", "film's_making": "The film is modelled by 7 cubic, periodic and stoichiometric cells of 156 atoms, with no surface and no hydrogen of their own. A learned potential cooled each from a melt, at 30 K/ps from 1,900 to 700 K, at no pressure. Most compositions were cooled more slowly, but those like this one then tend to crystallise. 1 more of this film's cells was dropped for beginning to crystallise. r²SCAN relaxed the cells to zero pressure, though a cube keeps a shear stress of about 1 GPa, and aged them: it put a vacancy (neutral, and +2) or a proton at each O, or a hydride beside each metal atom, relaxed, undid that and relaxed again, and kept any form that was over 0.04 eV lower with no O–O or metal–metal bond. A wider search can still find lower ones. A sputtered or ALD film isn't made so, and its structure may differ.", "known_errors": "Against PySCF's r²SCAN with all electrons in 11 small molecules, the gradients at In, Ga and Zn were on average 10 to 12% too small with the usual potentials, and 2 to 4% with semicore ones, which free the next s and p shells. With either they were about 4% too small at O, and 3% too large at H. In four cells of amorphous InGaZnO₄, semicore potentials raised In's by 10%, Ga's by 9% and Zn's by 4%. No value here is corrected for that. In five defects' cells with the usual potentials, a cutoff of 600 eV or four k-points moved an element's in r²SCAN by under 1% on average. No larger cell was tried, and no second code has repeated a film.", "lab_check": "Against seven measured couplings of Zn, Ga and O in crystalline oxides and hydroxides, r²SCAN's median miss was 20%, which misses our bar of 15%, LAK's 20% and HSE06's 18%. r²SCAN's were 20 to 26% too small at three Ga, 43% at the one Zn, and up to 17% too large at three O. With semicore potentials, which we tried afterwards, its median miss was 18%. We found none at In or H, or in a film.", "series": "Quadrupole couplings: oxygen vacancies in amorphous Ga–Zn oxide (Ga:Zn = 1:2)", "cell": {"name": "cell 1, site 154", "atoms_with_no_defect": "Ga24 Zn48 O84", "side_Å": 12.56, "film's_density_g/cm³": 5.14}, "charge": "0", "metals_about_the_vacant_site_in_the_perfect_film": "Ga2Zn", "atoms_within_4_Å_of_the_defect_or_described_below,_by_their_numbers_in_this_cell,_xyz_in_Å": "the vacant site: 0.00 0.00 0.00; Ga 14: 1.26 0.33 0.87; Ga 20: -1.29 0.47 0.81; O 146: 1.02 -1.92 0.95; O 81: -2.85 -0.08 -0.11; O 107: -1.47 -0.42 2.48; O 76: 1.72 2.30 0.55; Zn 50: -0.80 -2.20 1.76; O 142: -1.64 2.31 1.03; O 127: 1.57 0.00 2.73; O 89: 3.13 0.22 0.24; O 141: 2.19 -1.25 -2.04; Zn 54: 1.41 0.20 -3.07; Zn 34: 1.97 -2.74 -0.42; Ga 13: -2.85 -1.89 -0.60; Zn 31: 0.06 3.36 0.93; Zn 68: 2.85 1.85 -1.01; O 122: 1.53 2.08 -2.49; Zn 28: -2.19 2.91 -0.78; O 126: -1.88 -2.61 -1.95; Zn 35: 2.32 -1.93 2.39; O 119: -2.48 -2.85 0.93; Zn 69: -0.93 -1.76 -3.36; O 79: -1.88 2.27 -2.59", "about_this_form": ["The film doesn't go back once this defect is undone, so its changes include a lasting rearrangement."], "nuclei": [{"nucleus": "¹⁷O of atom 126", "is": "the most changed O within 4 Å", "neighbours_(and_how_many_O_each_metal_has)": "Ga at 1.81 Å (4 O), Zn at 1.91 Å (4 O), Zn at 1.93 Å (4 O)", "from_the_defect_Å": 3.76, "in_the_perfect_film": "Ga at 1.87 Å (4 O), Zn at 1.99 Å (4 O), Zn at 2.12 Å (4 O), Zn at 2.16 Å (4 O)", "moved_from_there_Å": 0.45, "in_the_perfect_film_in_r²SCAN": {"C_Q_MHz": 3.31, "η": 0.62}, "C_Q_MHz": {"r²SCAN": 5.68, "LAK": 5.25, "HSE06": 5.86}, "η": {"r²SCAN": 0.18, "LAK": 0.16, "HSE06": 0.22}}, {"nucleus": "⁷¹Ga of atom 20", "is": "a metal with a share of the trapped electrons", "neighbours": "O at 1.88, 1.89 and 1.90 Å; nearest metal Ga at 2.56 Å", "from_the_defect_Å": 1.6, "in_the_perfect_film": "O at 1.84, 1.84, 1.85 and 1.87 Å; nearest metal Zn at 2.99 Å", "moved_from_there_Å": 0.28, "s_electrons_gained_in_r²SCAN": 0.09, "in_the_perfect_film_in_r²SCAN": {"C_Q_MHz": 8.7, "η": 0.82}, "C_Q_MHz": {"r²SCAN": -12.9, "LAK": -14.2, "HSE06": -13.9}, "η": {"r²SCAN": 0.78, "LAK": 0.69, "HSE06": 0.74}}, {"nucleus": "⁷¹Ga of atom 14", "is": "a metal with a share of the trapped electrons", "neighbours": "O at 1.91, 1.98, 2.05 and 2.27 Å; nearest metal Ga at 2.56 Å", "from_the_defect_Å": 1.57, "in_the_perfect_film": "O at 1.80, 1.86, 1.87 and 1.91 Å; nearest metal Zn at 2.82 Å", "moved_from_there_Å": 0.36, "s_electrons_gained_in_r²SCAN": 0.07, "in_the_perfect_film_in_r²SCAN": {"C_Q_MHz": 17.9, "η": 0.51}, "C_Q_MHz": {"r²SCAN": -21.2, "LAK": -22.7, "HSE06": -22.4}, "η": {"r²SCAN": 0.76, "LAK": 0.72, "HSE06": 0.75}}], "other_atoms_within_4_Å": {"columns": "the atom (and its neighbours), its distance from the defect in Å, C_Q in MHz in the perfect film in r²SCAN, the same here in r²SCAN, LAK and HSE06, and η here in r²SCAN", "rows": ["O 146 (GaZn3, was Zn4) 2.38 3.82 2.12 2.01 2.23 0.99", "O 81 (Ga3) 2.86 4.77 5.08 4.70 5.33 0.49", "O 107 (GaZn3) 2.91 -2.71 -2.19 -2.05 -2.28 0.53", "O 76 (GaZn3) 2.92 1.79 2.51 2.38 2.55 0.78", "Zn 50 (4 O) 2.93 16.1 10.6 10.7 11.0 0.48", "O 142 (GaZn3) 3.01 1.96 1.38 1.34 1.43 0.97", "O 127 (Ga2Zn2, was Ga2Zn) 3.15 -4.53 -3.17 -2.99 -3.37 0.89", "O 89 (GaZn3) 3.15 2.06 2.92 2.87 2.99 0.67", "O 141 (GaZn3) 3.25 1.46 3.07 2.83 3.23 0.40", "Zn 54 (4 O) 3.39 14.6 17.1 17.5 17.5 0.55", "Zn 34 (4 O) 3.40 -12.2 -40.0 -40.1 -42.3 0.15", "Ga 13 (4 O) 3.47 16.3 19.4 19.3 20.1 0.45", "Zn 31 (4 O) 3.49 -23.3 -20.0 -20.2 -20.9 0.21", "Zn 68 (4 O) 3.54 35.8 36.3 36.8 36.5 0.42", "O 122 (Zn4) 3.58 -2.19 -1.83 -1.67 -1.93 0.52", "Zn 28 (4 O) 3.72 18.3 18.2 18.6 18.7 0.84", "Zn 35 (4 O, was 5 O) 3.85 19.8 -24.4 -24.7 -25.5 0.87", "O 119 (GaZn2) 3.90 4.88 4.98 4.65 5.16 0.05", "Zn 69 (4 O) 3.91 -12.3 -20.3 -20.4 -21.5 0.79", "O 79 (Zn4) 3.92 5.05 4.58 4.19 4.76 0.14"]}, "run_times": ["r²SCAN ground state, with core levels and field gradients, in VASP, 2 runs (155 to 156 atoms): 458 to 547 s each on 16 vCPUs (AMD EPYC).", "LAK ground state, with core levels and field gradients, in VASP (155 atoms): 690 s on 16 vCPUs (AMD EPYC).", "HSE06 ground state, with core levels and field gradients, in VASP (155 atoms): 2,942 s on 16 vCPUs (Intel Xeon)."]}